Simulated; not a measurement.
{"formula": "LaS", "space_group": "Fm-3m", "property": "relaxed structure and ground state", "method": {"name": "r²SCAN0", "program": "dft", "in_general": "The crystal is relaxed with density functional theory in a plane-wave PAW code, using r²SCAN0, a hybrid of r²SCAN with a quarter of exact exchange, with spin. DFT starts from a learned potential's guess (PET-MAD or PET-OMat) where that lies near the starting structure, and from the starting structure too where the guess goes far. A few collinear magnetic orders are tried wherever a moment survives, and the relaxation keeps the starting symmetry unless such an order lowers it. All this is at 0 K, for perfectly ordered crystals, without zero-point energy, spin–orbit coupling, a Hubbard U or long-range dispersion forces. Here r²SCAN relaxes each crystal first and searches its magnetic orders. r²SCAN0 then relaxes it again on a coarser k-mesh, and its energy is corrected to the usual mesh by the change that r²SCAN shows between the two. In HSE06, where we tested it, that leaves an error of about 2 meV per atom in an insulator, and up to 20 in a metal. Where both functionals give a crystal no moments and a gap of over 0.15 eV, and r²SCAN shows that the coarser mesh displaces its structure, that is corrected in the same way."}, "notes": ["r²SCAN0 began from r²SCAN's result, and ran on a coarser k-mesh. Its energy is corrected to the usual mesh by the change that r²SCAN shows between the two, which in a metal leaves it uncertain by 5 to 20 meV per atom."], "structure": {"cell": {"a": 5.872}, "sites": [["La", "4a", 0, 0, 0], ["S", "4b", 0.5, 0.5, 0.5]], "relaxed_in": "r²SCAN0", "starting_structure": "a measured one from the Crystallography Open Database", "before_relaxation": {"space_group": "Fm-3m", "cell": {"a": 5.854}, "sites": [["La", "4a", 0, 0, 0], ["S", "4b", 0.5, 0.5, 0.5]]}}, "values": {"volume_Å3_per_atom": 25.31, "density_g_per_cm3": 5.61, "formation_energy_eV_per_atom": -2.521, "band_gap_eV": 0.0, "magnetic_order": "none"}, "measured": ["Measured at an unlisted temperature: a = 5.854 Å (High Temperature Science 2, 398, 1970; COD 1539531). The relaxed volume is 0.9% larger."], "notes_on_the_results": {"notes": ["Relaxed LaS: space group Fm-3m, 2 atoms in the primitive cell, 25.31 Å³ per atom, 5.61 g/cm³", "Neighbours: La has 6 S at 2.94 Å [LaS₆ octahedron]. S has 6 La at 2.94 Å.", "Formation energy: −2.521 eV per atom, from double hcp La (space group P6_3/mmc) and orthorhombic S₈ (space group Fddd).", "Magnetism: no moments. No lower state with moments came from a search in r²SCAN. r²SCAN0 wasn't started with opposed spins, with which it often opens a gap in a salt whose d levels are partly filled. So such a state may lie lower.", "r²SCAN had relaxed the crystal to 25.52 Å³ per atom.", "Band gap (r²SCAN0): none, so it is a metal."]}, "run_times": {"this_calculation": ["r²SCAN single point, 6 runs (2 atoms): from 1 s (10×10×10 k-mesh, light settings) to 9 s (10×10×10 k-mesh, spin-polarised, light settings) on 4 vCPUs (Intel Xeon), summing to 29 s.", "r²SCAN relaxation, 2 runs (2 atoms): 5 s (12×12×12 k-mesh, 4 steps) and 5 s (16×16×16 k-mesh, 2 steps) on 4 vCPUs (Intel Xeon).", "r²SCAN+U single point, 8 runs: from 2 s (2 atoms, 10×10×10 k-mesh, light settings) to 11 s (2 atoms, 10×10×10 k-mesh, spin-polarised, light settings) on 4 vCPUs (AMD EPYC), summing to 47 s.", "r²SCAN0 relaxation (2 atoms, 1,024 k-points, 4 steps): 2.6 min on 16 vCPUs (Intel Xeon).", "Together these used 48 vCPU-minutes."]}}